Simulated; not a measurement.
{"formula": "Ba6RhPdIn", "space_group": "P312", "property": "relaxed structure and formation energy", "method": {"name": "r²SCAN", "program": "dft", "known_error": "On alloys and other crystals with few anions or none in our tests, it missed measured formation enthalpies by 0.05 eV per atom and volumes by 1.5% on average. Its competing phases and elements may have used any of our builds. Put on one zero, their energies agreed within 0.13 meV per atom in nine of ten, but about one magnetic run in fifty ended in another state."}, "notes": ["A learned potential took the relaxation's first steps, and DFT finished it. No distortion of lower symmetry was looked for, except any that an order of spins or orbitals brings, so the crystal may be unstable against one.", "The hull is built from a list of measured and predicted phases of these elements, in the same method. Most of those were relaxed by a learned potential and then loosely by DFT, which in a few left the potential's cell as it was.", "In our tests the cohesive energies of 22 transition metals missed by 0.4 eV per atom on average, and a compound carries its elements' errors in proportion.", "The states at the Fermi level are averaged over about 0.1 eV.", "Our list of phases has no other structure of this formula, so none was compared."], "values": {"formation_energy_eV_per_atom": -0.325, "energy_above_hull_meV_per_atom": 58, "cohesive_energy_eV_per_atom": 3.01, "band_gap_eV": 0.0, "states_at_fermi_level_per_eV_per_atom": 0.46, "unenhanced_sommerfeld_coefficient_mJ_per_K2_per_mol_of_atoms": 1.08, "density_g_per_cm3": 4.38, "volume_Å3_per_atom": 48.39, "magnetic_order": "none", "dimensions_of_bonding": 3, "is_polar": false, "nearest_neighbours_Å": {"Ba–Rh": 3.07, "Ba–Pd": 3.18, "Ba–In": 3.59}, "neighbours": {"Ba": "1 Rh at 3.07 Å, 1 Pd at 3.18 Å (Rh–Ba–Pd 96°) and 1 In at 3.59 Å", "Rh": "6 Ba at 3.07 Å [octahedron, angles 86 to 93°]", "Pd": "6 Ba at 3.18 Å [octahedron, angles 82 to 94°]", "In": "6 Ba at 3.59 Å [octahedron]"}, "lowest_mixture_of_other_formulas": [{"formula": "Ba3Rh", "space_group": "C2/m", "share_of_atoms": 0.444, "formation_energy_eV_per_atom": -0.224, "structure_is_by_analogy": true}, {"formula": "Ba5Pd2In", "space_group": "I4/mcm", "share_of_atoms": 0.444, "formation_energy_eV_per_atom": -0.494, "structure_is_from": "Alexandria"}, {"formula": "BaIn", "space_group": "Cmcm", "share_of_atoms": 0.111, "formation_energy_eV_per_atom": -0.579, "structure_is_from": "the Materials Project"}], "energy_above_that_mixture_meV_per_atom": 58}, "structure": {"cell": {"a": 8.063, "c": 7.736}, "sites": [["Ba", "6l", 0.0212, 0.3231, 0.7729], ["Rh", "1a", 0, 0, 0], ["Pd", "1c", "1/3", "2/3", 0], ["In", "1f", "2/3", "1/3", 0.5]], "relaxed_in": "r²SCAN", "before_relaxation": {"source": "a calculated one from the Alexandria database", "space_group": "P312", "cell": {"a": 8.123, "c": 7.74}, "sites": [["Ba", "6l", 0.0197, 0.3243, 0.7716], ["Rh", "1a", 0, 0, 0], ["Pd", "1c", "1/3", "2/3", 0], ["In", "1f", "2/3", "1/3", 0.5]]}}, "notes_on_the_results": {"notes": ["The formation energy is relative to bcc Ba, fcc Rh, fcc Pd (ferromagnetic in r²SCAN, unlike the real metal; the moments lower that metal by about 10 meV per Pd atom) and tetragonal In.", "No moments survive from a start with parallel spins."]}, "run_times": {"relaxation_and_ground_state": ["The learned potential PET-MAD, first guess at the structure, which DFT may not use (9 atoms): 11 s on 4 vCPUs (Intel Xeon).", "r²SCAN single point, 3 runs (9 atoms): from 15 s (96 k-points, light settings) to 53 s (96 k-points, spin-polarised, light settings) on 4 vCPUs, summing to 1.9 min.", "r²SCAN relaxation, 2 runs (9 atoms): 12 s (252 k-points, 2 steps) and 16 s (5×5×5 k-mesh, 5 steps) on 16 vCPUs.", "r²SCAN single point with band energies (9 atoms, 5×5×5 k-mesh, bands at 81 k-points): 16 s on 16 vCPUs (AMD EPYC).", "Together these used 20 vCPU-minutes."]}}